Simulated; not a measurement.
{"formula": "TlPb2NpO8", "space_group": "Cmmm", "property": "orbital make-up of the electronic states", "method": {"name": "r²SCAN, with Löwdin's projections of the states", "program": "our DFT code", "known_error": "In our tests on 61 crystals, our DFT code and VASP agreed within 0.05 eV on a centre and 1 point on a share nine times in ten, but another choice of orbitals often changes a share by 10 to 60% of itself, and typically moves a centre by 0.1 eV, or by 0.3 for an early metal's d and 0.7 for a metal's p."}, "notes": ["Our DFT code projects the states on free atoms' orbitals, made orthogonal by Löwdin's method, and our own script averages over energy, so counts and shares are approximate.", "A shell's centre is the mean energy of the middle 80% of its filled states, over all its element's atoms, and its marks are the means around their 10% and 90% points. Its count includes its share of the bonds, so a formally empty shell has one too.", "What a shell has below the lowest energy that is counted, as in the 2s bands of N, O and F, is left out, so its count can be short.", "Energies are from the Fermi level, and states are counted down to −12 eV, or −17 for Tl 6s and Pb 6s. A shell may have gaps between its marks, so its centre is a mean and needn't be a level. Weight in a distant band can pull a mark far out, and the centre too.", "In reality the 5f states of Np are much changed by spin–orbit coupling and by correlation, which are left out, so their figures are only a rough guide.", "Densities of states are of both spins, and are converged to about 5%, except beside narrow peaks and in dips. Those at the Fermi level are averaged over about 0.1 eV, so beside a steep edge they take in its tail.", "The rest of the states lies in shells that aren't named, such as most elements' outer s, or in no orbital, as between the atoms. Most metals' empty p shells aren't projected on, so their neighbours' counts and shares take in part of that weight.", "The d shell of Np is wide enough to take in part of the neighbours' states, so its weight in the filled states and at the Fermi level can be too high.", "These states are calculated without spin–orbit coupling, which would split Pb 6p and Tl 6p.", "The remaining notes are on the crystal's structure and ground state.", "A partly filled 5f shell has several states in r²SCAN, and a calculation can end in one that is up to 0.1 eV per atom above the lowest, with another gap and another ranking of the magnetic orders.", "The ground state's moments on neptunium are the spins alone, without the orbital moments that spin–orbit coupling brings. The real moments on neptunium, and their order, may be quite different, or they may vanish.", "r²SCAN can give a metal moments that are too large, or that the real one lacks, and can choose the wrong order."], "caution": "The crystal's structure or ground state is in some doubt; see the notes after the results.", "structure": {"cell": {"a": 7.063, "b": 7.224, "c": 6.935}, "sites": [["Tl", "2a", 0, 0, 0], ["Pb", "4l", 0, 0.5, 0.2502], ["Np", "2d", 0, 0, 0.5], ["O", "4g", 0.3043, 0, 0], ["O", "4h", 0.3003, 0, 0.5], ["O", "8n", 0, 0.1915, 0.2807]], "relaxed_in": "r²SCAN", "starting_structure": "a calculated one from the Alexandria database"}, "values": {"filled_shells": {"Tl 6s": {"electrons_per_atom": 0.8, "centre_eV": -6.4, "lower_mark_eV": -8.3, "upper_mark_eV": -2.1}, "Tl 6p": {"electrons_per_atom": 0.7, "centre_eV": -4.2, "lower_mark_eV": -5.6, "upper_mark_eV": -2.6}, "Pb 6s": {"electrons_per_atom": 1.1, "centre_eV": -7.75, "lower_mark_eV": -9.3, "upper_mark_eV": -2.0}, "Pb 6p": {"electrons_per_atom": 0.9, "centre_eV": -4.7, "lower_mark_eV": -5.8, "upper_mark_eV": -3.0}, "Np 6d": {"electrons_per_atom": 1.6, "centre_eV": -4.54, "lower_mark_eV": -6.8, "upper_mark_eV": -3.0}, "Np 5f": {"electrons_per_atom": 3.6, "centre_eV": -2.45, "lower_mark_eV": -4.5, "upper_mark_eV": -0.9}, "O 2p": {"electrons_per_atom": 4.7, "centre_eV": -3.45, "lower_mark_eV": -6.2, "upper_mark_eV": -2.0}}, "states_at_the_fermi_level_per_eV_per_atom": 0.16, "mean_states_per_eV_per_atom_in_ranges_from_the_fermi_level": {"−1.5 to 0 eV": 0.11, "−0.3 to 0 eV": 0.15, "0 to 0.3 eV": 0.14, "0 to 1.5 eV": 0.38}, "shares_at_the_fermi_level_percent": {"O 2p": 29, "Pb 6s": 27, "Np 5f": 23, "Tl 6s": 6, "Tl 6p": 2, "Np 6d": 2, "Pb 6p": 1, "the rest": 10}, "states_at_the_fermi_level_per_eV_per_atom_of_its_element": {"Tl 6s": 0.11, "Tl 6p": 0.045, "Pb 6s": 0.25, "Pb 6p": 0.011, "Np 6d": 0.039, "Np 5f": 0.43, "O 2p": 0.067}}, "ground_state": {"method": "r²SCAN", "program": "our DFT code", "energy_above_hull_meV_per_atom": 72, "magnetic_order": "ferromagnetic"}, "notes_on_the_results": {"notes": ["Within 1.5 eV of the Fermi level the density of states, per eV and atom and averaged over about 0.1 eV, is highest (1.06) at +1.40 eV. Unaveraged, it is under 0.002, as in a gap or a very light band, from about −1.47 to −1.07 eV.", "The remaining notes are on the crystal's structure and ground state.", "r²SCAN puts the filled 5f levels of neptunium too high and the empty ones too low, which can close a gap, and then makes its magnetic order unreliable. Such salts are usually insulators, so the real crystal may well have a gap."]}, "run_times": {"this_property": ["Our DFT code, r²SCAN single point with density of states (12 atoms, 245 k-points, 1,690-point k-mesh for the density of states, spin-polarised): 65 s on 16 vCPUs (Intel Xeon)."]}}